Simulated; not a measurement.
{"formula": "NiMn5Cl12", "space_group": "C2/m", "property": "band gap", "method": {"name": "HSE06, without phonons or spin–orbit coupling", "program": "dft", "known_error": "In our tests on 44 magnetic insulators of 3d metals, HSE06 missed the measured gap, mostly an edge of absorption, by 0.7 eV on average, and was usually too wide."}, "notes": ["Whether the gap is direct is left open, since the calculated cell is nearly 3 copies of a smaller one, whose bands it folds together.", "Excitations within a partly filled d shell can absorb light far below this gap.", "The remaining notes are on the crystal's structure and ground state.", "r²SCAN+U+rVV10 can choose the wrong magnetic order, or give one to a crystal that really has none."], "caution": "The crystal's structure or ground state is in some doubt; see the notes after the results.", "values": {"band_gap_eV": 3.78, "gap_type": null, "least_direct_gap_eV": null, "sizes_of_the_largest_moments_within_atomic_spheres_μB": {"Mn": 4.5, "Ni": 1.7}}, "structure": {"cell": {"a": 6.323, "b": 10.953, "c": 11.805, "beta": 79.72}, "sites": [["Ni", "2a", 0, 0, 0], ["Mn", "2d", 0, 0.5, 0.5], ["Mn", "4g", 0, 0.3333, 0], ["Mn", "4h", 0, 0.1667, 0.5], ["Cl", "4i", 0.2075, 0, 0.3788], ["Cl", "4i", 0.3579, 0, 0.8832], ["Cl", "8j", 0.1206, 0.1595, 0.1168], ["Cl", "8j", 0.2069, 0.3331, 0.3786]], "relaxed_in": "r²SCAN+U+rVV10 (U = 2.4 eV on Ni and 1.7 eV on Mn)", "starting_structure": "a guess, made by putting other elements into another crystal's structure, and relaxing or resizing it with learned potentials"}, "ground_state": {"method": "r²SCAN+U+rVV10", "program": "dft", "energy_above_hull_meV_per_atom": 5, "band_gap_eV": 2.72, "magnetic_order": "ferrimagnetic", "kind_of_order_is_decided_in_this_method": false}, "notes_on_the_results": {"notes": ["The remaining notes are on the crystal's structure and ground state.", "The magnetic order is undecided, since the lowest states are too close to rank with confidence.", "The gap depends on the order: in r²SCAN+U+rVV10 and on the same k-points, another state, with opposed spins and no net moment, has a gap that is 0.13 eV wider."]}, "run_times": {"this_property": ["HSE06 single point with band energies (18 atoms, 24 k-points, bands at 5 k-points, spin-polarised): 1.7 min on 16 vCPUs (Intel Xeon)."]}}